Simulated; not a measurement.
{"formula": "Ba2Fe2As2N", "space_group": "C2/m", "property": "orbital make-up of the electronic states", "method": {"name": "r²SCAN, with Löwdin's projections of the states", "program": "our DFT code", "known_error": "In our tests on 61 crystals, our DFT code and VASP agreed within 0.05 eV on a centre and 1 point on a share nine times in ten, but another choice of orbitals often changes a share by 10 to 60% of itself, and typically moves a centre by 0.1 eV, or by 0.3 for an early metal's d and 0.7 for a metal's p."}, "notes": ["Our DFT code projects the states on free atoms' orbitals, made orthogonal by Löwdin's method, and our own script averages over energy, so counts and shares are approximate.", "A shell's centre is the mean energy of the middle 80% of its filled states, over all its element's atoms, and its marks are the means around their 10% and 90% points. Its count includes its share of the bonds, so a formally empty shell has one too.", "What a shell has below the lowest energy that is counted, as in the 2s bands of N, O and F, is left out, so its count can be short.", "Energies are from the valence-band top, and states are counted down to −12 eV, or −17 for Ba 5p and As 4s. A shell may have gaps between its marks, so its centre is a mean and needn't be a level. Weight in a distant band can pull a mark far out, and the centre too.", "The shares of the highest filled and the lowest empty state are means over any states that are degenerate with them. Those within 0.3 eV can differ, since a flatter band nearby can outweigh that state.", "The rest of the states lies in shells that aren't named, such as most elements' outer s, or in no orbital, as between the atoms. Most metals' empty p shells aren't projected on, so their neighbours' counts and shares take in part of that weight.", "The empty d shell of Ba is projected on for the shares, and not for the counts.", "The d shell of Ba is wide enough to take in part of the neighbours' states, so its weight in the filled states can be too high.", "These states are calculated without spin–orbit coupling, which would split Ba 5p.", "The remaining notes are on the crystal's structure and ground state.", "r²SCAN's large moments can open a gap in a chalcogenide or pnictide of Fe, Co or Ni that is really a metal, as FeSe is, though a real gap may also be over twice as wide.", "r²SCAN can choose the wrong magnetic order, or give one to a crystal that really has none."], "caution": "The crystal's structure or ground state is in some doubt; see the notes after the results.", "structure": {"cell": {"a": 11.738, "b": 4.122, "c": 7.592, "beta": 122.42}, "sites": [["Ba", "4i", 0.4497, 0, 0.6986], ["Fe", "4i", 0.1751, 0, 0.0641], ["As", "4i", 0.1973, 0, 0.7549], ["N", "2a", 0, 0, 0]], "relaxed_in": "r²SCAN", "starting_structure": "a calculated one from the Alexandria database"}, "values": {"filled_shells": {"Ba 5p": {"electrons_per_atom": 6.0, "centre_eV": -13.27, "lower_mark_eV": -13.9, "upper_mark_eV": -12.3}, "Fe 3d": {"electrons_per_atom": 6.5, "centre_eV": -2.99, "lower_mark_eV": -4.7, "upper_mark_eV": -0.6}, "As 4s": {"electrons_per_atom": 1.8, "centre_eV": -10.5, "lower_mark_eV": -11.7, "upper_mark_eV": -8.2}, "As 4p": {"electrons_per_atom": 4.4, "centre_eV": -2.44, "lower_mark_eV": -4.2, "upper_mark_eV": -0.7}, "N 2p": {"electrons_per_atom": 4.4, "centre_eV": -3.3, "lower_mark_eV": -5.3, "upper_mark_eV": -1.3}}, "shares_within_0.3_eV_of_the_valence_band_top_percent": {"Fe 3d": 65, "As 4p": 17, "Ba 5d": 8, "N 2p": 4, "As 4s": 1, "the rest": 6}, "shares_within_0.3_eV_of_the_conduction_band_bottom_percent": {"Fe 3d": 50, "Ba 5d": 30, "As 4p": 9, "N 2p": 2, "As 4s": 1, "the rest": 9}, "shares_of_the_highest_filled_state_percent": {"Fe 3d": 47, "As 4p": 32, "Ba 5d": 7, "N 2p": 7, "As 4s": 1, "the rest": 7}, "shares_of_the_lowest_empty_state_percent": {"Ba 5d": 42, "Fe 3d": 35, "As 4p": 7, "N 2p": 2, "As 4s": 1, "the rest": 12}}, "ground_state": {"method": "r²SCAN", "program": "our DFT code", "energy_above_hull_meV_per_atom": 0, "magnetic_order": "antiferromagnetic"}, "notes_on_the_results": {"notes": ["The highest energy at which Ba 5p holds most of the states is −12.52 eV, and the next band begins 1.20 eV above that.", "The remaining notes are on the crystal's structure and ground state.", "In its magnetic order, a distortion shifts atoms by up to 0.03 Å, which is averaged out in the structure that is given."]}, "run_times": {"this_property": ["Our DFT code, r²SCAN single point with density of states, 2 runs (28 atoms, 48 k-points, 336-point k-mesh for the density of states, spin-polarised): 3.1 to 3.2 min each on 16 vCPUs (AMD EPYC).", "Of these, the runs added for the analysis of the shells (methods run: r²SCAN) used 52 vCPU-minutes.", "Of these, the runs added for the analysis of the band edges (methods run: r²SCAN) used 50 vCPU-minutes.", "A calculation may also rest on runs that weren't added for it."]}}